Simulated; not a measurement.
{"formula": "C8H10N2O2", "space_group": "P2_1", "property": "electric field gradients and quadrupole couplings", "method": {"name": "r²SCAN+rVV10", "program": "dft", "known_error": "In our tests on 74 crystals, 83 quadrupole couplings of various elements lay typically 10% from the measured ones, and within 25% four times in five, though small ones can be far off."}, "notes": ["The gradients are for atoms at rest. Vzz is the tensor's principal value of largest size. A coupling is the size of eQVzz/h, for the isotope's tabulated quadrupole moment Q (Stone, IAEA, INDC(NDS)-0833, 2021). A site's number counts its element's sites in the structure's order.", "Our tests had no ²H, and no ¹⁴N in a molecule. Where water or a CH₃, NH₃ or NH₄ group turns, a measured coupling is an average, and can be far smaller.", "The remaining notes are on the crystal's structure and ground state.", "In a crystal of molecules, the gap in r²SCAN+rVV10 was typically 35 to 45% narrower than by G₀W₀ in our tests."], "caution": "Some of these results are doubtful; see the notes after them.", "values": {"sites": {"C1": {"Vzz_1e21_V_per_m2": 1.81, "asymmetry": 0.34}, "C2": {"Vzz_1e21_V_per_m2": -3.68, "asymmetry": 0.26}, "C3": {"Vzz_1e21_V_per_m2": 2.96, "asymmetry": 0.18}, "C4": {"Vzz_1e21_V_per_m2": 3.98, "asymmetry": 0.22}, "C5": {"Vzz_1e21_V_per_m2": 2.37, "asymmetry": 0.28}, "C6": {"Vzz_1e21_V_per_m2": 3.34, "asymmetry": 0.38}, "C7": {"Vzz_1e21_V_per_m2": 2.48, "asymmetry": 0.12}, "C8": {"Vzz_1e21_V_per_m2": 2.98, "asymmetry": 0.21}, "H1": {"Vzz_1e21_V_per_m2": 2.69, "asymmetry": 0.2, "isotope": "2H", "quadrupole_coupling_size_MHz": 0.186, "highest_NQR_line_MHz": 0.149}, "H2": {"Vzz_1e21_V_per_m2": 2.87, "asymmetry": 0.06, "isotope": "2H", "quadrupole_coupling_size_MHz": 0.198, "highest_NQR_line_MHz": 0.152}, "H3": {"Vzz_1e21_V_per_m2": 2.94, "asymmetry": 0.1, "isotope": "2H", "quadrupole_coupling_size_MHz": 0.203, "highest_NQR_line_MHz": 0.157}, "H4": {"Vzz_1e21_V_per_m2": 2.6, "asymmetry": 0.07, "isotope": "2H", "quadrupole_coupling_size_MHz": 0.18, "highest_NQR_line_MHz": 0.138}, "H5": {"Vzz_1e21_V_per_m2": 3.39, "asymmetry": 0.16, "isotope": "2H", "quadrupole_coupling_size_MHz": 0.234, "highest_NQR_line_MHz": 0.185}, "H6": {"Vzz_1e21_V_per_m2": 2.79, "asymmetry": 0.06, "isotope": "2H", "quadrupole_coupling_size_MHz": 0.193, "highest_NQR_line_MHz": 0.147}, "H7": {"Vzz_1e21_V_per_m2": 3.24, "asymmetry": 0.16, "isotope": "2H", "quadrupole_coupling_size_MHz": 0.224, "highest_NQR_line_MHz": 0.177}, "H8": {"Vzz_1e21_V_per_m2": 2.59, "asymmetry": 0.08, "isotope": "2H", "quadrupole_coupling_size_MHz": 0.179, "highest_NQR_line_MHz": 0.138}, "H9": {"Vzz_1e21_V_per_m2": 2.88, "asymmetry": 0.07, "isotope": "2H", "quadrupole_coupling_size_MHz": 0.199, "highest_NQR_line_MHz": 0.153}, "H10": {"Vzz_1e21_V_per_m2": 2.93, "asymmetry": 0.06, "isotope": "2H", "quadrupole_coupling_size_MHz": 0.203, "highest_NQR_line_MHz": 0.155}, "O1": {"Vzz_1e21_V_per_m2": 17.6, "asymmetry": 0.73, "isotope": "17O", "quadrupole_coupling_size_MHz": 10.9, "highest_NQR_line_MHz": 3.01}, "O2": {"Vzz_1e21_V_per_m2": -13.5, "asymmetry": 0.54, "isotope": "17O", "quadrupole_coupling_size_MHz": 8.34, "highest_NQR_line_MHz": 2.38}, "N1": {"Vzz_1e21_V_per_m2": -8.45, "asymmetry": 0.89, "Vzz_axis": "at 88° to the line to its nearest atom, an H", "isotope": "14N", "quadrupole_coupling_size_MHz": 4.17, "highest_NQR_line_MHz": 4.06}, "N2": {"Vzz_1e21_V_per_m2": -10.9, "asymmetry": 0.88, "Vzz_axis": "at 62° to the line to its nearest atom, an H", "isotope": "14N", "quadrupole_coupling_size_MHz": 5.41, "highest_NQR_line_MHz": 5.25}}}, "structure": {"cell": {"a": 6.312, "b": 3.968, "c": 15.626, "beta": 98.78}, "sites": [["C", "2a", 0.0019, 0, 0.3537], ["C", "2a", 0.0677, 0.0495, 0.2734], ["C", "2a", 0.1304, 0.1199, 0.4279], ["C", "2a", 0.2271, 0.2375, 0.7993], ["C", "2a", 0.2561, 0.2261, 0.2673], ["C", "2a", 0.2976, 0.0597, 0.884], ["C", "2a", 0.3187, 0.2929, 0.4227], ["C", "2a", 0.38, 0.3464, 0.3419], ["H", "2a", 0.033, 0.2224, 0.9389], ["H", "2a", 0.081, 0.075, 0.4904], ["H", "2a", 0.145, 0.3672, 0.6404], ["H", "2a", 0.1931, 0.041, 0.7498], ["H", "2a", 0.3004, 0.6897, 0.0086], ["H", "2a", 0.3027, 0.2697, 0.2043], ["H", "2a", 0.3289, 0.0353, 0.0646], ["H", "2a", 0.3615, 0.3911, 0.7846], ["H", "2a", 0.4154, 0.3893, 0.4808], ["H", "2a", 0.4748, 0.9865, 0.6632], ["O", "2a", 0.0432, 0.4371, 0.8031], ["O", "2a", 0.463, 0.8866, 0.8917], ["N", "2a", 0.1753, 0.0905, 0.9458], ["N", "2a", 0.2205, 0.9009, 0.0228]], "relaxed_in": "r²SCAN+rVV10", "starting_structure": "a measured one from the Crystallography Open Database"}, "ground_state": {"method": "r²SCAN+rVV10", "program": "dft", "energy_above_hull_meV_per_atom": 231, "magnetic_order": "none"}, "notes_on_the_results": {"notes": ["By Löwdin's projections, N1's p orbital along the axis of Vzz holds 1.59 electrons, and the two across it 1.18 each on average; N2's p orbital along the axis of Vzz holds 1.73 electrons, and the two across it 1.18 each on average. These counts move charge from anions to cations, so they compare only between sites with like neighbours, and to about 0.03 electron. In our tests such counts followed large changes of a gradient, but not always those of about 10%.", "Where the asymmetry is near 1, Vzz's sign and axis say little."]}, "run_times": {"this_property": ["r²SCAN+rVV10 single point with electric field gradients (44 atoms, 100 k-points): 18 s on 16 vCPUs (AMD EPYC).", "r²SCAN+rVV10 single point (44 atoms, 100 k-points): 21 s on 16 vCPUs (AMD EPYC).", "Together these used 10 vCPU-minutes."]}}